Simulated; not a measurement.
{"formula": "Np(SeO3)2", "space_group": "P2_1/c", "property": "Mössbauer parameters", "of": {"nucleus": "237Np"}, "method": {"name": "r²SCAN", "program": "dft", "known_error": "In our tests its isomer shifts missed 6 measured ones by 6 mm/s on average, of a range of 92."}, "notes": ["The parameters are for atoms at rest. They are calculated with harder PAW data than usual. Velocities are for the γ ray of 59.54 keV. They are calculated without the U, on the structure and in the magnetic order that r²SCAN+U gave. The coupling is eQVzz, for the ground level's tabulated quadrupole moment Q of +3886 mb (Stone, IAEA, INDC(NDS)-0833, 2021).", "The isomer shift is against NpAl₂, from the density at the nucleus by a straight line that is fitted to the measured shifts of 6 sites. So few sites, of which only one is in a metal, make the known error itself unsure. The one of Np(VI) was missed by 16 mm/s when it was left out of the fit. We haven't compared this nucleus's calculated couplings with measured ones.", "Spin–orbit coupling is left out, which can move the gradients at and beside Np. In our tests it moved some heavy elements' by next to nothing, and Bi's in Bi₂Se₃ by over half.", "The gradients are those of the magnetic state, whose order, uneven filling of the orbitals or slight distortion can give a site a gradient or an asymmetry that the structure's symmetry forbids.", "The remaining notes are on the crystal's structure and ground state.", "The ground state's moments on neptunium are the spins alone, without the orbital moments that spin–orbit coupling brings. The real moments on neptunium, and their order, may be quite different, or they may vanish.", "r²SCAN+U can choose the wrong magnetic order, or give one to a crystal that really has none."], "caution": "The crystal's structure or ground state is in some doubt; see the notes after the results.", "values": {"sites": {"Np": {"isomer_shift_mm_per_s": -5, "quadrupole_coupling_mm_per_s": null}}}, "structure": {"cell": {"a": 7.033, "b": 10.753, "c": 8.668, "beta": 125.64}, "sites": [["Np", "4e", 0.2453, 0.0976, 0.4893], ["Se", "4e", 0.1943, 0.7165, 0.9317], ["Se", "4e", 0.2857, 0.073, 0.072], ["O", "4e", 0.0089, 0.6021, 0.9159], ["O", "4e", 0.0516, 0.743, 0.2019], ["O", "4e", 0.1517, 0.0847, 0.1831], ["O", "4e", 0.3875, 0.6057, 0.957], ["O", "4e", 0.4129, 0.2173, 0.1222], ["O", "4e", 0.4707, 0.016, 0.782]], "relaxed_in": "r²SCAN+U (U = 1 eV on Np)", "starting_structure": "a measured one from the Crystallography Open Database"}, "ground_state": {"method": "r²SCAN+U", "program": "dft", "energy_above_hull_meV_per_atom": 0, "magnetic_order": "ferromagnetic", "kind_of_order_is_decided_in_this_method": false}, "notes_on_the_results": {"notes": ["At Np the calculation gives a quadrupole coupling eQVzz of +35.30 mm/s, from Vzz = +18.0 at 72° to its shortest bond (to O) and η = 0.68, with Vzz in 10²¹ V/m².", "No quadrupole coupling is given as a value, since the f shell may be partly filled, and this calculation can't be relied on for which of its orbitals are filled.", "No hyperfine field is given, since at Np it usually comes mostly from the 5f electrons' orbital moment, which needs spin–orbit coupling.", "The remaining notes are on the crystal's structure and ground state.", "The magnetic order is undecided, since the lowest states are too close to rank with confidence.", "The gap depends on the order: in r²SCAN+U and on the same k-points, another state, with opposed spins and no net moment, has a gap that is 0.14 eV wider.", "The electrons with a U may settle in several states, and this is the lowest that a search found in this cell."]}, "run_times": {"this_property": ["r²SCAN single point, 2 runs (36 atoms, spin-polarised): 61 s (20 k-points) and 2.6 min (90 k-points) on 16 vCPUs (AMD EPYC).", "r²SCAN single point with electric field gradients (36 atoms, 90 k-points, spin-polarised, 800 eV cutoff): 5.6 min on 16 vCPUs (AMD EPYC).", "Together these used 2.5 vCPU-hours."]}}